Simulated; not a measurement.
{"formula": "Ba3GeI2", "space_group": "Fddd", "property": "effective masses", "method": {"name": "r²SCAN+rVV10 without spin–orbit coupling or phonons, as the bare bands' conductivity masses, averaged over each edge's carriers at 300 K", "program": "The DFT code and BoltzTraP2 26.3.1"}, "notes": ["A carrier's mass is the harmonic mean over directions.", "The distance to the next band is the least at one k-point, among the states within 0.1 eV of the edge.", "A density-of-states mass gives the effective density of states at 300 K, and can lie under the conductivity mass where a band isn't parabolic.", "Coordinates of k are in the reciprocal axes of the conventional cell."], "caution": "Some of these results are doubtful; see the notes after them.", "structure": {"origin_choice": 2, "cell": {"a": 10.041, "b": 14.045, "c": 29.536}, "sites": [["Ba", "16e", 0.3351, 0.125, 0.125], ["Ba", "32h", 0.1101, 0.3572, 0.2157], ["Ge", "16g", 0.125, 0.125, 0.0408], ["I", "16g", 0.125, 0.125, 0.3789], ["I", "16g", 0.125, 0.125, 0.5479]], "relaxed_in": "r²SCAN+rVV10", "starting_structure": "a measured one from the Crystallography Open Database"}, "values": {"electron_mass_mₑ": 0.43, "electron_masses_by_direction_mₑ": {"along b": 0.4, "along a": 0.43, "along c": 0.48}, "electron_density_of_states_mass_mₑ": 0.93, "effective_density_of_conduction_states_at_300_K_per_cm3": 2.3e+19, "conduction_bottom_at": "zone-boundary point k = (0, 1, 0)", "distance_to_the_next_conduction_band_eV": 0.0, "hole_mass_mₑ": 6.9, "hole_masses_by_direction_mₑ": {"along c": 5.2, "along b": 7.0, "along a": 9.7}, "hole_density_of_states_mass_mₑ": 4.8, "effective_density_of_valence_states_at_300_K_per_cm3": 2.7e+20, "valence_top_at": "Γ", "distance_to_the_next_valence_band_eV": 0.0}, "ground_state": {"method": "r²SCAN+rVV10", "program": "dft", "energy_above_hull_meV_per_atom": 0, "magnetic_order": "none"}, "notes_on_the_results": {"notes": ["The conduction band comes within 0.02 eV of its bottom at Γ too.", "Two bands meet at the conduction bottom, to within 5 meV.", "The gap of these bands, 0.29 eV, is well under HSE06's with spin–orbit coupling, 0.57, so their edges may be other states than the real ones, or have other shapes.", "The remaining notes are on the crystal's structure and ground state.", "The ground state's band edges weren't searched for again with spin–orbit coupling, so its gap with that may be too wide.", "In r²SCAN+rVV10, a gap as narrow as this crystal's is often half the real one, or less."], "on_the_method": {"known_error": "We have no test on bands as narrow as its holes', whose masses depend strongly on the functional, and whose real carriers often hop as small polarons."}}, "run_times": {"this_property": ["r²SCAN+rVV10 single point with band energies, 7 runs (24 atoms, 32 k-points): from 18 s (bands at 1 k-point) to 2.9 min (bands at 320 k-points) on 16 vCPUs (AMD EPYC), summing to 11 min.", "BoltzTraP2, band interpolation and Boltzmann transport (24 atoms, 12 bands, 574 irreducible k-points): 5 s on 4 vCPUs (AMD EPYC).", "Together these used 2.9 vCPU-hours."]}}